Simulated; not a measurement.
{"step": "Ta(CH3OH)N* → TaN* + CH3OH*", "face": "ε-TaN(10-11)", "about": "Part of a network of reactions for the thermal atomic layer deposition of TaN on itself. The slab was cut from the crystal at rev-vdW-DF2's lattice (a = 5.210, c = 2.913 Å), and is 9.2 Å thick, with its lowest 58% of atoms held and N outermost. In rev-vdW-DF2 it had the lowest surface energy of 12 endings with the film's own formula, of 4 low-index faces that aren't polar, each in its smallest cell. In rev-vdW-DF2's tests of this slab with Cl, CO and an adatom, a finer k-mesh than the energies' moved an energy of adsorption by up to 0.02 eV (0.7%), a wider cell (where the site was the same) by 0.006 eV (0.3%), and more held layers by 0.03 eV (1.1%), where the percentages are of those energies' mean size. Vibrations are taken on a rigid slab, so by the reduced mass the stretch of a bond to one of its N, other than H's, can be a quarter or more too low. The film is taken to be this form of the crystal, though it may grow in another, or be amorphous.", "method": "Plane-wave PAW DFT in our DFT code. rev-vdW-DF2 made the structures and vibrations, from starts that learned potentials proposed, and r²SCAN+rVV10, optB88-vdW and RPBE are single points on those structures. optB88-vdW is close kin to rev-vdW-DF2, so their agreement shows little, and RPBE has no dispersion, so it binds large fragments too weakly. A star marks what is adsorbed. Each fragment is alone in its cell on a clean face, where a film that grows is crowded and rough. Energies are electronic, with no zero-point energy unless they say so. The slab is Ta48N48, with its lowest 56 atoms held, in a cell of 1.12 nm² by 27.5 Å, with a dipole correction. Its k-mesh is 2×2 shifted for structures and 3×3 shifted for energies, which are extrapolated from a Gaussian smearing of 0.2 eV. Each energy had a search for lower electronic states. rev-vdW-DF2's also tested for a magnet, and the other methods have spin only where it found one. Wavenumbers are with the slab held still, so by the reduced mass the stretch of a bond to one of its atoms is too low, by up to about half where that atom is much the lighter. Reactants and products are each at their lowest found, and apart, from runs that aren't among those timed here. Atoms count as bonded within 1.22 times the sum of their covalent radii plus 0.1 Å, and hollows of different stacking aren't told apart.", "search": "The learned potential PET-MAD began 18 scans and 40 guesses with the bonds half made, and refined the lowest, which it also tried at 24 other places. Another learned potential climbed from 32 copies of the lowest tops. A second search began from a low pose of Ta(CH3OH)N* that DFT had relaxed. DFT tried 6 of the lowest paths, and a lower one may exist. Moves between sites and conformers are taken to be faster than the step. One calculator jumped between all these structures, which is the likely cause of any warning on its trajectory's energy.", "known_errors": ["Against 15 barriers of small molecules on Ru, Rh, Ir and NiAl, derived from measurements (three are those of functionals that match molecular beams, one of them RPBE), the mean absolute error was 0.41 eV (46% of the mean size) in rev-vdW-DF2, 0.50 (55%) in r²SCAN+rVV10, 0.35 (39%) in optB88-vdW and 0.16 (18%) in RPBE. On average rev-vdW-DF2 put the 7 from the gas 0.56 eV (77%) too low, the 5 splittings on the surface 0.29 eV (31%) too low and the 3 recombinations 0.28 eV (22%) too high. In rev-vdW-DF2, 29 differences between them of over 0.2 eV (0.87 on average) were 58% off, and 86% had the right sign. So rev-vdW-DF2 missed our pass mark (0.2 eV and 25%, with differences under 50% off and 85% right in sign). RPBE met it. Trends between faces are barely tested. No measured case had a halogen, a precursor or a large ligand, or was on Mo or a silicide.", "In all 26 whole reactions that were checked against tabulated enthalpies (of metal halides, carbonyls and RuO₄), all four methods put the way from the gaseous precursor to the film too far uphill, by a mean 1.6 to 1.9 eV a molecule (47% to 57% of the mean size). Their spread doesn't show this error, and how it's shared among the steps is unknown.", "A random 162 steps were searched again on PET-MAD alone, about three times as hard and from another seed. In rev-vdW-DF2 its top was over 0.1 eV lower (about 14% of a typical barrier) in 24, and that much higher in 11. Only 10 of the lower ones were converged saddles that lead to the products, and those were at most 0.5 eV lower.", "As a test of the program alone, VASP made r²SCAN+rVV10 single points on the same structures for 1099 steps of smaller fragments without spin. Its barriers differed from our DFT code's by a mean 0.004 eV (0.6% of their mean size), and by at most 0.03."], "outcome": "The top is a saddle that was converged on DFT's forces, with a negative curvature along its mode. DFT relaxations from its two sides gave the structures before and after it. Those could stop at 0.05 eV/Å, so either may be a shelf and no true minimum.", "top_above_the_reactants_eV": {"rev-vdW-DF2": 0.98, "r²SCAN+rVV10": 0.99, "optB88-vdW": 1.0, "RPBE": 0.88, "range": "0.12 eV, 12% of their mean size (0.02 eV without RPBE)"}, "reaction_energy_eV": {"rev-vdW-DF2": -0.09, "r²SCAN+rVV10": -0.08, "optB88-vdW": -0.11, "RPBE": -0.04, "range": "0.07 eV, of values near zero (0.03 eV without RPBE)", "signs": "agree"}, "rates": {"about": "By transition-state theory, at kT/h over the highest in free energy of the top and the two sides, with no tunnelling, diffusion or count of equivalent paths. Where two fragments meet, a constant is per site, and is to be multiplied by both coverages. The adsorbate's atoms vibrate harmonically on a rigid slab, with imaginary modes and those under 50 cm⁻¹ raised to that, which understates the entropy of what is loosely bound.", "°C": [200, 300, 400], "forward": {"rev-vdW-DF2_zero_point_change_to_the_top_eV": -0.04, "rev-vdW-DF2_prefactor_over_the_top_at_300_°C_per_s": "4.6e+12", "log10_rate_constant_per_s": {"rev-vdW-DF2": [2.6, 4.4, 5.6], "r²SCAN+rVV10": [2.5, 4.3, 5.5], "optB88-vdW": [2.5, 4.3, 5.5], "RPBE": [3.7, 5.2, 6.4], "range": [1.2, 0.9, 0.9], "range_without_RPBE": [0.1, 0.1, 0.1]}}, "backward": {"rev-vdW-DF2_zero_point_change_to_the_top_eV": -0.05, "rev-vdW-DF2_prefactor_over_the_top_at_300_°C_per_s": "5.0e+12", "log10_rate_constant_per_s": {"rev-vdW-DF2": [1.8, 3.7, 5.1], "r²SCAN+rVV10": [1.8, 3.7, 5.1], "optB88-vdW": [1.4, 3.4, 4.8], "RPBE": [3.4, 5.0, 6.2], "range": [2.0, 1.6, 1.4], "range_without_RPBE": [0.4, 0.3, 0.3]}}}, "in_rev-vdW-DF2": {"apart": {"Ta(CH3OH)N*": "Ta to 1 N and 4 Ta; N to 2 Ta", "TaN*": "Ta to 1 N and 4 Ta; N to 2 Ta", "CH3OH*": "O to 1 Ta"}, "along_the_path": {"before": {"eV_against_the_top_on_the_structures_mesh": -0.98, "parting_Ta1–O6_Å": 2.2, "bonded": "Ta to 1 N and 4 Ta; N to 2 Ta"}, "top": {"eV_against_the_top_on_the_structures_mesh": 0.0, "parting_Ta1–O6_Å": 3.25, "bonded": "Ta to 1 N and 4 Ta; N to 2 Ta"}, "after": {"eV_against_the_top_on_the_structures_mesh": -0.84, "parting_Ta1–O6_Å": 4.36, "bonded": "Ta to 1 N and 4 Ta; O to 1 Ta; N to 2 Ta"}}, "at_the_top": {"bonds_to_the_slab_Å": {"Ta1–N(s)": [2.18], "Ta1–Ta(s)": [2.67, 2.9, 3.12, 3.13], "N8–Ta(s)": [2.08, 2.2]}, "own_bonds_Å": {"Ta1–C2": 2.69, "C2–H3": 1.12, "C2–H4": 1.1, "C2–H5": 1.14, "C2–O6": 1.41, "O6–H7": 0.98, "Ta1–N8": 1.88}, "bader_charge_e": -0.51, "bader_charges_e": {"Ta1": 0.98, "C2": 0.46, "H3": 0.02, "H4": 0.07, "H5": -0.07, "O6": -1.07, "H7": 0.55, "N8": -1.45}, "work_function_eV": {"clean": 4.28, "with_it": 4.08}, "d_band_centre_of_the_bonded_atoms_when_clean_eV": 0.9, "largest_move_of_a_slab_atom_Å": 0.24, "wavenumbers_cm-1": "114i 44 82 107 110 137 163 173 296 329 440 503 749 1041 1053 1102 1351 1378 1417 1471 2577 2800 2987 3460", "structure_Å": "Ta1 0.00 0.00 1.18; C2 2.17 0.10 2.78; H3 2.35 0.46 1.73; H4 2.83 0.70 3.43; H5 1.13 0.39 3.13; O6 2.42 -1.27 2.94; H7 2.30 -1.69 2.06; N8 -1.35 1.27 0.84; Ta(s) 0.95 0.16 -1.31; Ta(s) -2.50 0.19 -0.70; Ta(s) -0.45 2.63 -0.44; Ta(s) -0.45 -2.31 -0.50; N(s) 1.33 -1.39 0.16"}}, "run_times": ["a search for a fragment's poses with the learned potential PET-MAD (104 atoms): 708 s on 16 vCPUs (AMD EPYC).", "a search for a step's saddles with the learned potential PET-MAD, 2 runs (104 atoms): 1,485 to 1,666 s each on 16 vCPUs (AMD EPYC, Intel Xeon).", "rev-vdW-DF2 search for a saddle and its ends in our DFT code, with the learned potential PET-MAD choosing the steps, 3 runs (104 atoms): 2,572 to 3,405 s each on 16 vCPUs (AMD EPYC, Intel Xeon).", "rev-vdW-DF2 relaxation of a slab in our DFT code (96 atoms): 72 s on 16 vCPUs (AMD EPYC).", "rev-vdW-DF2 single point on a slab in our DFT code, with a search for lower electronic states, 3 runs (96 to 104 atoms): 88 to 719 s each on 16 vCPUs (AMD EPYC, Intel Xeon).", "r²SCAN+rVV10 single point on a slab in our DFT code, with a search for lower electronic states, 2 runs (96 to 104 atoms): 280 to 1,110 s each on 16 vCPUs (AMD EPYC, Intel Xeon).", "optB88-vdW single point on a slab in our DFT code, with a search for lower electronic states, 2 runs (96 to 104 atoms): 127 to 192 s each on 16 vCPUs (Intel Xeon).", "RPBE single point on a slab in our DFT code, with a search for lower electronic states, 2 runs (96 to 104 atoms): 103 to 200 s each on 16 vCPUs (Intel Xeon).", "searches for saddles and their ends with a learned potential, and not DFT (104 atoms): 54 s on one shared H100.", "rev-vdW-DF2 force constants of an adsorbate by finite differences in our DFT code, 2 runs (104 atoms): 1,149 to 1,287 s each on 16 vCPUs (AMD EPYC, Intel Xeon)."]}